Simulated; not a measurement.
{"formula": "Ag6NiF12", "space_group": "R-3", "property": "Bader charges", "method": {"name": "r²SCAN+U (U = 2.4 eV on Ni), with Bader's analysis of the density", "program": "our DFT code", "known_error": "In our tests on over 100 crystals, our DFT code's and VASP's mean charges of an element differed by 0.01 e in the median, and by about 0.3 e at most, in perchlorates, where our DFT code's match a calculation with all the electrons."}, "notes": ["A Bader charge is not an oxidation state: in a salt it's usually smaller, and in an alloy it also counts how the atoms share the space.", "Our own script averages the atoms' charges, and gives any maximum of the density on a bond between two like atoms of a non-metal or metalloid to those atoms.", "Electrons between the atoms, as in an electride, count as an atom's unless the density has a maximum there.", "The remaining notes are on the crystal's structure and ground state.", "r²SCAN+U can choose the wrong magnetic order, or give one to a crystal that really has none."], "caution": "The crystal's structure or ground state is in some doubt; see the notes after the results.", "values": {"mean_charges_e": {"Ag": 1.12, "Ni": 1.55, "F": -0.69}, "mean_basin_volumes_Å3": {"Ag": 16.9, "Ni": 8.4, "F": 13.2}}, "structure": {"cell": {"a": 10.104, "c": 9.097}, "sites": [["Ag", "18f", 0.0541, 0.2556, 0.657], ["Ni", "3a", 0, 0, 0], ["F", "18f", 0.0453, 0.1822, 0.8823], ["F", "18f", 0.0207, 0.2393, 0.4096]], "relaxed_in": "r²SCAN+U (U = 2.4 eV on Ni)", "starting_structure": "a calculated one from the Alexandria database"}, "ground_state": {"method": "r²SCAN+U", "program": "our DFT code", "energy_above_hull_meV_per_atom": 14, "magnetic_order": "ferrimagnetic"}, "notes_on_the_results": {"notes": ["The remaining notes are on the crystal's structure and ground state.", "The crystal comes out as a metal with its U, which suits insulators: a U favours moments, and an order of charges or orbitals that would open a gap can be missed."]}, "run_times": {"this_property": ["Our DFT code, r²SCAN+U single point with Bader charges (19 atoms, 325 k-points, spin-polarised): 61 s on 16 vCPUs (AMD EPYC)."]}}